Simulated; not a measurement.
{"formula": "Mg8CuIn2", "space_group": "Immm", "property": "relaxed structure and formation energy", "method": {"name": "r²SCAN", "program": "dft", "known_error": "On alloys and other crystals with few anions or none in our tests, it missed measured formation enthalpies by 0.05 eV per atom and volumes by 1.5% on average. Its competing phases and elements may have used any of our builds. Put on one zero, their energies agreed within 0.13 meV per atom in nine of ten, but about one magnetic run in fifty ended in another state."}, "notes": ["A learned potential took the relaxation's first steps, and DFT finished it. No distortion of lower symmetry was looked for, except any that an order of spins or orbitals brings, so the crystal may be unstable against one.", "The hull is built from a list of measured and predicted phases of these elements, in the same method. Most of those were relaxed by a learned potential and then loosely by DFT, which in a few left the potential's cell as it was.", "In our tests the cohesive energies of 22 transition metals missed by 0.4 eV per atom on average, and a compound carries its elements' errors in proportion.", "The states at the Fermi level are averaged over about 0.1 eV.", "A label such as Mg1 counts that element's sites, in the structure's order.", "The formation energy is relative to hcp Mg, fcc Cu and tetragonal In.", "Our list of phases has no other structure of this formula, so none was compared."], "structure": {"cell": {"a": 4.875, "b": 6.624, "c": 14.568}, "sites": [["Mg", "4g", 0, 0.2354, 0], ["Mg", "4i", 0, 0, 0.1837], ["Mg", "8l", 0, 0.2434, 0.3668], ["Cu", "2b", 0, 0.5, 0.5], ["In", "4j", 0.5, 0, 0.3205]], "relaxed_in": "r²SCAN", "before_relaxation": {"source": "a calculated one from the Alexandria database", "space_group": "Immm", "cell": {"a": 4.994, "b": 6.514, "c": 14.823}, "sites": [["Mg", "4g", 0, 0.239, 0], ["Mg", "4i", 0, 0, 0.1846], ["Mg", "8l", 0, 0.2413, 0.3684], ["Cu", "2b", 0, 0.5, 0.5], ["In", "4j", 0.5, 0, 0.3184]]}}, "values": {"formation_energy_eV_per_atom": -0.07, "energy_above_hull_meV_per_atom": 36, "cohesive_energy_eV_per_atom": 2.1, "band_gap_eV": 0.0, "states_at_fermi_level_per_eV_per_atom": 0.33, "unenhanced_sommerfeld_coefficient_mJ_per_K2_per_mol_of_atoms": 0.78, "density_g_per_cm3": 3.44, "volume_Å3_per_atom": 21.39, "magnetic_order": "none", "dimensions_of_bonding": 3, "is_polar": false, "nearest_neighbours_Å": {"Mg–Cu": 2.58, "Mg–In": 3.0, "Mg–Mg": 3.06}, "neighbours": {"Mg1": "2 Cu at 2.89 Å, 8 Mg (2 at 3.10, 5 at 3.12 and 1 at 3.51 Å) and 2 In at 3.15 Å", "Mg2": "8 Mg (4 at 3.06, 2 at 3.10 and 2 at 3.12 Å) and 4 In (2 at 3.15 and 2 at 3.31 Å)", "Mg3": "1 Cu at 2.58 Å, 3 In (2 at 3.00 and 1 at 3.21 Å) and 6 Mg (2 at 3.06, 3 at 3.12 and 1 at 3.22 Å)", "Cu": "8 Mg (4 at 2.58 and 4 at 2.89 Å) [cube]", "In": "12 Mg at 3.00 to 3.31 Å [anticuboctahedron]"}, "lowest_mixture_of_other_formulas": [{"formula": "Mg3In", "space_group": "Pm-3m", "share_of_atoms": 0.727, "formation_energy_eV_per_atom": -0.111, "structure_is_from": "the Materials Project"}, {"formula": "Mg2Cu", "space_group": "Fddd", "share_of_atoms": 0.273, "formation_energy_eV_per_atom": -0.095, "structure_is_from": "the Materials Project"}], "energy_above_that_mixture_meV_per_atom": 36}, "notes_on_the_results": {"notes": ["No moments survive from a start with parallel spins."]}, "run_times": {"relaxation_and_ground_state": ["The learned potential PET-MAD, first guess at the structure, which DFT may not use (11 atoms): 10 s on 4 vCPUs (AMD EPYC).", "r²SCAN single point, 3 runs (11 atoms): from 12 s (144 k-points, light settings) to 21 s (48 k-points, spin-polarised) on 4 vCPUs (AMD EPYC), summing to 53 s.", "r²SCAN single point (11 atoms, 432 k-points): 7 s on 16 vCPUs (AMD EPYC).", "r²SCAN relaxation, 2 runs (11 atoms): 10 s (160 k-points, 5 steps) and 15 s (432 k-points, 4 steps) on 16 vCPUs (AMD EPYC).", "r²SCAN single point with band energies (11 atoms, 192 k-points, bands at 175 k-points): 11 s on 16 vCPUs (AMD EPYC).", "Together these used 16 vCPU-minutes."]}}